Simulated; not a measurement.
{"step": "Mo(NH3)(PF3)* → Mo(PF3)* + NH3*", "face": "β-Mo₂N(001)", "about": "Part of a network of reactions for the thermal atomic layer deposition of Mo2N on itself. The slab was cut from the crystal at rev-vdW-DF2's lattice (a = 4.244, c = 7.987 Å), and is 10.3 Å thick, with its lowest 67% of atoms held and Mo and N outermost. In rev-vdW-DF2 it had the lowest surface energy of 12 endings with the film's own formula, of 8 low-index faces that aren't polar, each in its smallest cell. In rev-vdW-DF2's tests of this slab with Cl, CO and an adatom, a finer k-mesh than the energies' moved an energy of adsorption by up to 0.03 eV (1.3%), a wider cell (where the site was the same) by 0.01 eV (0.4%), and more held layers by 0.01 eV (0.6%), where the percentages are of those energies' mean size. In rev-vdW-DF2 3.5% of the bulk crystal's phonon modes are imaginary, down to 125i cm⁻¹, so it may distort, though this slab didn't. By that functional's static energies this ending would take up more N wherever the film is stable, so a lone fragment here binds to a face that would probably be partly covered. Vibrations are taken on a rigid slab, so by the reduced mass the stretch of a bond to one of its N, other than H's, can be a quarter or more too low. The film is taken to be this form of the crystal, though it may grow in another, or be amorphous.", "method": "Plane-wave PAW DFT in our DFT code. rev-vdW-DF2 made the structures and vibrations, from starts that learned potentials proposed, and r²SCAN+rVV10, optB88-vdW and RPBE are single points on those structures. optB88-vdW is close kin to rev-vdW-DF2, so their agreement shows little, and RPBE has no dispersion, so it binds large fragments too weakly. A star marks what is adsorbed. Each fragment is alone in its cell on a clean face, where a film that grows is crowded and rough. Energies are electronic, with no zero-point energy unless they say so. The slab is Mo72N36, with its lowest 72 atoms held, in a cell of 1.08 nm² by 27.5 Å, with a dipole correction. Its k-mesh is 2×2 shifted for structures and 3×3 shifted for energies, which are extrapolated from a Gaussian smearing of 0.2 eV. Each energy had a search for lower electronic states. rev-vdW-DF2's also tested for a magnet, and the other methods have spin only where it found one. Wavenumbers are with the slab held still, so by the reduced mass the stretch of a bond to one of its atoms is too low, by up to about half where that atom is much the lighter. Reactants and products are each at their lowest found, and apart, from runs that aren't among those timed here. Atoms count as bonded within 1.22 times the sum of their covalent radii plus 0.1 Å, and hollows of different stacking aren't told apart.", "search": "The learned potential PET-MAD began 18 scans and 40 guesses with the bonds half made, and refined the lowest, which it also tried at 24 other places. Another learned potential climbed from 32 copies of the lowest tops. DFT tried 2 of the lowest paths, and a lower one may exist. Moves between sites and conformers are taken to be faster than the step. One calculator jumped between all these structures, which is the likely cause of any warning on its trajectory's energy.", "known_errors": ["Against 15 barriers of small molecules on Ru, Rh, Ir and NiAl, derived from measurements (three are those of functionals that match molecular beams, one of them RPBE), the mean absolute error was 0.41 eV (46% of the mean size) in rev-vdW-DF2, 0.50 (55%) in r²SCAN+rVV10, 0.35 (39%) in optB88-vdW and 0.16 (18%) in RPBE. On average rev-vdW-DF2 put the 7 from the gas 0.56 eV (77%) too low, the 5 splittings on the surface 0.29 eV (31%) too low and the 3 recombinations 0.28 eV (22%) too high. In rev-vdW-DF2, 29 differences between them of over 0.2 eV (0.87 on average) were 58% off, and 86% had the right sign. So rev-vdW-DF2 missed our pass mark (0.2 eV and 25%, with differences under 50% off and 85% right in sign). RPBE met it. Trends between faces are barely tested. No measured case had a halogen, a precursor or a large ligand, or was on Mo or a silicide.", "In all 26 whole reactions that were checked against tabulated enthalpies (of metal halides, carbonyls and RuO₄), all four methods put the way from the gaseous precursor to the film too far uphill, by a mean 1.6 to 1.9 eV a molecule (47% to 57% of the mean size). Their spread doesn't show this error, and how it's shared among the steps is unknown.", "A random 162 steps were searched again on PET-MAD alone, about three times as hard and from another seed. In rev-vdW-DF2 its top was over 0.1 eV lower (about 14% of a typical barrier) in 24, and that much higher in 11. Only 10 of the lower ones were converged saddles that lead to the products, and those were at most 0.5 eV lower.", "As a test of the program alone, VASP made r²SCAN+rVV10 single points on the same structures for 1099 steps of smaller fragments without spin. Its barriers differed from our DFT code's by a mean 0.004 eV (0.6% of their mean size), and by at most 0.03."], "outcome": "The top is a saddle that was converged on DFT's forces, with a negative curvature along its mode. DFT relaxations from its two sides gave the structures before and after it. Those could stop at 0.05 eV/Å, so either may be a shelf and no true minimum.", "top_above_the_reactants_eV": {"rev-vdW-DF2": 0.43, "r²SCAN+rVV10": 0.5, "optB88-vdW": 0.42, "RPBE": 0.42, "range": "0.08 eV, 18% of their mean size (0.08 eV without RPBE)"}, "reaction_energy_eV": {"rev-vdW-DF2": -0.33, "r²SCAN+rVV10": -0.29, "optB88-vdW": -0.34, "RPBE": -0.07, "range": "0.27 eV, 105% of their mean size (0.05 eV without RPBE)", "signs": "agree"}, "rates": {"about": "By transition-state theory, at kT/h over the highest in free energy of the top and the two sides, with no tunnelling, diffusion or count of equivalent paths. Where two fragments meet, a constant is per site, and is to be multiplied by both coverages. The adsorbate's atoms vibrate harmonically on a rigid slab, with imaginary modes and those under 50 cm⁻¹ raised to that, which understates the entropy of what is loosely bound.", "°C": [200, 300, 400], "forward": {"rev-vdW-DF2_zero_point_change_to_the_top_eV": -0.04, "rev-vdW-DF2_prefactor_over_the_top_at_300_°C_per_s": "3.1e+12", "log10_rate_constant_per_s": {"rev-vdW-DF2": [8.4, 9.1, 9.6], "r²SCAN+rVV10": [7.6, 8.5, 9.1], "optB88-vdW": [8.5, 9.2, 9.7], "RPBE": [8.5, 9.2, 9.7], "range": [0.9, 0.7, 0.6], "range_without_RPBE": [0.9, 0.7, 0.6]}}, "backward": {"rev-vdW-DF2_zero_point_change_to_the_top_eV": -0.03, "rev-vdW-DF2_prefactor_over_the_top_at_300_°C_per_s": "2.5e+12", "log10_rate_constant_per_s": {"rev-vdW-DF2": [4.6, 6.0, 7.0], "r²SCAN+rVV10": [4.3, 5.7, 6.7], "optB88-vdW": [4.6, 6.0, 6.9], "RPBE": [7.5, 8.4, 9.0], "range": [3.2, 2.7, 2.3], "range_without_RPBE": [0.3, 0.3, 0.3]}}}, "in_rev-vdW-DF2": {"apart": {"Mo(NH3)(PF3)*": "Mo to 5 Mo and 1 N; P to 1 Mo", "Mo(PF3)*": "Mo to 5 Mo; P to 2 Mo; F to 1 Mo", "NH3*": "N to 1 Mo"}, "along_the_path": {"before": {"eV_against_the_top_on_the_structures_mesh": -0.27, "parting_Mo1–N6_Å": 2.29, "bonded": "Mo to 4 Mo; P to 1 Mo"}, "top": {"eV_against_the_top_on_the_structures_mesh": 0.0, "parting_Mo1–N6_Å": 2.53, "bonded": "Mo to 5 Mo; N to 1 Mo"}, "after": {"eV_against_the_top_on_the_structures_mesh": -0.14, "parting_Mo1–N6_Å": 3.03, "bonded": "Mo to 5 Mo; N to 1 Mo"}}, "at_the_top": {"bonds_to_the_slab_Å": {"Mo1–Mo(s)": [2.33, 2.63, 2.65, 2.92, 3.4], "N6–Mo(s)": [2.56]}, "own_bonds_Å": {"Mo1–P3": 2.33, "F2–P3": 1.61, "P3–F4": 1.6, "P3–F5": 1.61, "Mo1–N6": 2.53, "N6–H7": 1.03, "N6–H8": 1.04, "N6–H9": 1.03}, "bader_charge_e": -0.1, "bader_charges_e": {"Mo1": 0.26, "F2": -0.8, "P3": 2.03, "F4": -0.82, "F5": -0.81, "N6": -1.1, "H7": 0.4, "H8": 0.36, "H9": 0.38}, "work_function_eV": {"clean": 4.15, "with_it": 4.21}, "d_band_centre_of_the_bonded_atoms_when_clean_eV": -0.33, "largest_move_of_a_slab_atom_Å": 0.18, "wavenumbers_cm-1": "110i 20 37 40 82 92 114 148 161 196 201 228 250 324 338 451 473 522 732 740 754 1162 1551 1567 3125 3351 3431", "structure_Å": "Mo1 0.00 0.00 1.32; F2 -1.58 -0.06 4.40; P3 -1.51 -0.73 2.94; F4 -3.11 -0.76 2.75; F5 -1.38 -2.25 3.46; N6 1.84 -1.42 2.32; H7 1.30 -2.12 2.83; H8 2.68 -1.91 1.96; H9 2.19 -0.71 2.98; Mo(s) 0.26 0.26 -2.07; Mo(s) 1.73 1.72 -0.28; Mo(s) -1.28 -1.23 -0.19; Mo(s) -1.23 1.75 -0.22; Mo(s) 1.73 -1.27 -0.24"}}, "doubts": ["Some of these results are doubtful; see the notes after them."], "notes_on_the_results": {"doubts": ["NH3* had the program's warning on its electronic state: density in vacuum."]}, "run_times": ["a search for a fragment's poses with the learned potential PET-MAD (117 atoms): 1,283 s on 16 vCPUs (Intel Xeon).", "a search for a step's saddles with the learned potential PET-MAD (117 atoms): 1,764 s on 16 vCPUs (Intel Xeon).", "rev-vdW-DF2 search for a saddle and its ends in our DFT code, with the learned potential PET-MAD choosing the steps, 2 runs (117 atoms): 498 to 1,499 s each on 16 vCPUs (AMD EPYC).", "rev-vdW-DF2 relaxation of a slab in our DFT code (108 atoms): 56 s on 16 vCPUs (AMD EPYC).", "rev-vdW-DF2 single point on a slab in our DFT code, with a search for lower electronic states, 3 runs (108 to 117 atoms): 31 to 1,487 s each on 16 vCPUs (AMD EPYC, Intel Xeon).", "r²SCAN+rVV10 single point on a slab in our DFT code, with a search for lower electronic states, 2 runs (108 to 117 atoms): 227 to 809 s each on 16 vCPUs (AMD EPYC, Intel Xeon).", "optB88-vdW single point on a slab in our DFT code, with a search for lower electronic states, 2 runs (108 to 117 atoms): 95 to 125 s each on 16 vCPUs (Intel Xeon).", "RPBE single point on a slab in our DFT code, with a search for lower electronic states, 2 runs (108 to 117 atoms): 122 to 228 s each on 16 vCPUs (Intel Xeon).", "searches for saddles and their ends with a learned potential, and not DFT (117 atoms): 46 s on one shared H100.", "rev-vdW-DF2 force constants of an adsorbate by finite differences in our DFT code, 2 runs (117 atoms): 726 to 1,406 s each on 16 vCPUs (Intel Xeon)."]}